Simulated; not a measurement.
{"formula": "AgInGeS4", "space_group": "I-4", "property": "spin–orbit splittings at the band edges", "method": {"name": "r²SCAN with spin–orbit coupling", "program": "dft", "known_error": "In our tests on 11 semiconductors with no atom heavier than tellurium, r²SCAN's split-off energies were typically 5% under the measured ones (in Carrier and Wei, arXiv:cond-mat/0403409), while its gaps are usually too narrow, and its spin splittings have had only one test against measurement (Sakano et al., arXiv:1205.3005)."}, "notes": ["The bands, and so the gap, were made self-consistent with spin–orbit coupling, with no atom moved.", "Coordinates of k are in the reciprocal axes of the conventional cell.", "The remaining notes are on the crystal's structure and ground state.", "r²SCAN puts Cu's and Ag's filled d levels too high, so such a compound's gap is typically 0.6 to 1.1 eV too narrow, and can close."], "structure": {"cell": {"a": 5.607, "c": 10.465}, "sites": [["Ag", "2a", 0, 0, 0], ["In", "2c", 0, 0.5, 0.25], ["Ge", "2b", 0, 0, 0.5], ["S", "8g", 0.2065, 0.2424, 0.6277]], "relaxed_in": "r²SCAN", "starting_structure": "a calculated one, made by putting other elements into a structure from the Materials Project or the Crystallography Open Database and relaxing it with the learned potential PET-OMat"}, "values": {"r²SCAN_gap_without_the_coupling_eV": 1.9, "r²SCAN_gap_with_the_coupling_eV": 1.89, "valence_top_at": "near k = (0.04, 0.62, 0)", "conduction_bottom_at": "Γ", "valence_spin_splitting_meV": 10, "conduction_spin_splitting_meV": 0, "conduction_spin_splitting_coefficient_α_eV_Å": "under 0.05"}, "ground_state": {"method": "r²SCAN", "program": "dft", "energy_above_hull_meV_per_atom": 0, "magnetic_order": "none"}, "notes_on_the_results": {"notes": ["Without the coupling, neither edge is a threefold level that lies clear of the other bands, so no split-off energy is given.", "Spins at the valence edge: the band's two branches lie 10 meV apart. The edge is a valley away from the k-points at which time reversal makes them meet, so it has no linear coefficient.", "Spins at the conduction edge: the band's two branches lie within 1 meV of each other. Near Γ they have no splitting that is linear in k, or one with a coefficient under 0.05 eV Å. The fit gives about 0.019, which is too small to be resolved here."]}, "run_times": {"this_property": ["r²SCAN+SOC single point with band energies (7 atoms, 4×4×4 k-mesh, with a search for the band edges over many further k-points): 17 s on 16 vCPUs (AMD EPYC)."]}}